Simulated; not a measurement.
{"formula": "AlPO4", "space_group": "P3_121", "property": "point defect", "of": {"defect": "interstitial Li"}, "method": {"name": "HSE06 supercell at one k-point, with the atoms held where r²SCAN left them after a search in PBEsol, and corrected for its size", "program": "VASP 6.6.1, with our DFT code for the band gap and the permittivities, and pydefect 0.10.1 for the correction"}, "notes": ["Charges from +1 to −1 were calculated, in a supercell of 72 atoms whose images lie 9.9 Å apart. There, at one mean-value k-point, away from Γ, VASP relaxed six defect structures with PBEsol, and then, with r²SCAN, the best at each charge that the defect held. A relaxation stops, often at its first step in the second functional, once it is predicted to gain under 4 meV more in the first or 8 meV in the second, and that gain is counted. One that runs out of steps may have up to 50 meV left. The size correction (after Kumagai and Oba) uses a static permittivity of 4.5.", "Only its likeliest places were calculated, so a lower one may have been missed. Only the nearest neighbours are listed, so longer bonds may be left out.", "The remaining notes are on the crystal's structure and ground state.", "The gap in r²SCAN is typically 20 to 30% too narrow, by our tests."], "caution": "Some of these results are doubtful; see the notes after them.", "structure": {"cell": {"a": 4.952, "c": 10.972}, "sites": [["Al", "3a", 0.4658, 0, "1/3"], ["P", "3b", 0.4659, 0, "5/6"], ["O", "6c", 0.1229, 0.7069, 0.2694], ["O", "6c", 0.1557, 0.7413, 0.7833]], "relaxed_in": "r²SCAN", "starting_structure": "a measured one from the Crystallography Open Database"}, "values": {"host_band_gap_eV": 7.71, "stable_charges": [1, 0], "further_charges_may_be_stable": true, "transition_levels": [{"charges": "+1/0", "above_valence_band_eV": null, "below_conduction_band_eV": null}]}, "ground_state": {"method": "r²SCAN", "program": "our DFT code", "energy_above_hull_meV_per_atom": 0, "magnetic_order": "none"}, "notes_on_the_results": {"notes": ["VASP then ran HSE06 on two of the defect's structures and on the perfect cell, with the atoms held. Those are the states that were stable in r²SCAN or might become so, and the hybrid hasn't tested any other charge. The valence-band top is the perfect cell's highest level, moved by r²SCAN's step from its k-point to the true top, and the gap of 7.7 eV is HSE06's by our DFT code.", "As the Fermi level rises through the gap, the defect's charge goes from +1 to 0. (+1/0) isn't settled: at a charge of 0, the study in r²SCAN, with self-interaction taken out, traps its electron, and the hybrid binds it less than that study does, and by under 0.6 eV if at all, on a structure from that study. It isn't known whether the defect can turn negative.", "Counting from the valence-band top, the study from r²SCAN's energies, in the same gap, has (+1/0) at 5.95 eV. That study's energy at a charge of 0 isn't plain r²SCAN's, whose self-interaction tends to spread a carrier. The trapped electron's energy is taken from its orbital, as calculated in the same structure without that carrier.", "At a charge of +1, it has 4 O at 1.96 to 1.99 Å.", "With self-interaction taken out, the study in r²SCAN traps an electron 1.76 eV from the conduction-band bottom, at a charge of 0. Methods can differ by half an eV or more on such a carrier, even on one structure.", "These further numbers aren't settled. A state at a charge of 0 isn't counted, since a carrier is bound less than in r²SCAN with its self-interaction taken out. If it is counted, then by HSE06's own states, at +1 and 0, (+1/0) lies 0.40 eV below the conduction-band bottom.", "No starting structure put a second electron into the first one's distortion, so a state with two may lie lower than any here, which would deepen its level or add one.", "HSE06 often makes so wide a gap too narrow, by a few tenths of an eV or, in the widest, by over 2 eV, so levels may lie further from one edge or both than is given, and one just inside the true gap may be missed."], "on_the_method": {"known_error": "This sort of defect wasn't checked systematically, but donors' levels deeper than 0.1 eV were 0.3 eV from measured ones on average, and anion vacancies' 0.5 eV."}}, "run_times": {"this_property": ["Our DFT code, r²SCAN single point (18 atoms, 75 k-points): 11 s on 4 vCPUs (AMD EPYC).", "Our DFT code, HSE06 single point with band energies (18 atoms, 36 k-points, bands at 1 k-point): 36 s on 16 vCPUs (AMD EPYC).", "Our DFT code, r²SCAN single point with band energies (18 atoms, 108 k-points, bands at 4 k-points): 8 s on 4 vCPUs (AMD EPYC).", "Our DFT code, r²SCAN DFPT Γ-point phonons, permittivity and Born charges with their ground state (18 atoms, 75 k-points, further k-points of its own for the field's response): 34 s on 16 vCPUs (AMD EPYC).", "pydefect, finite-size charge corrections, 12 runs: 2 s each on 4 vCPUs (AMD EPYC), summing to 24 s.", "Its runs, timed or not, include those on the perfect crystal, and the semilocal search for the defect's structures."]}}